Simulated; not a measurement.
{"formula": "EuIrAgH6", "space_group": "F-43m", "property": "effective masses", "method": {"name": "r²SCAN without spin–orbit coupling or phonons, as the bare bands' conductivity masses, averaged over each edge's carriers at 300 K", "program": "The DFT code and BoltzTraP2 26.3.1", "known_error": "We have no test on magnets or on bands as narrow as its holes', whose masses depend strongly on the functional, and whose real carriers often hop as small polarons."}, "notes": ["The distance to the next band is the least at one k-point, among the states within 0.1 eV of the edge.", "A density-of-states mass is that of one band with both spins which would hold as many carriers.", "The moments are held in their order, which a real crystal may have lost at 300 K. Another order, even of nearly the same energy, can halve or double a heavy mass.", "Values are capped at 50 mₑ. A heavier mass is only rough, and the interpolation's noise can make it far too light.", "r²SCAN puts europium's filled 4f states too high, so the holes here may be theirs where a real crystal's aren't.", "The remaining notes are on the crystal's structure and ground state.", "r²SCAN can make the volume of a compound of divalent Eu 5% too small.", "r²SCAN puts europium's filled 4f states too high, so the real gap may be much wider than r²SCAN's.", "With spin–orbit coupling a gap in r²SCAN is usually too narrow, so it needn't be nearer the real one than the gap without.", "r²SCAN can choose the wrong magnetic order, or give one to a crystal that really has none."], "caution": "Some of these results are doubtful; see the notes after them.", "structure": {"cell": {"a": 7.217}, "sites": [["Eu", "4a", 0, 0, 0], ["Ir", "4c", 0.25, 0.25, 0.25], ["Ag", "4b", 0.5, 0.5, 0.5], ["H", "24g", 0.018, 0.25, 0.25]], "relaxed_in": "r²SCAN", "starting_structure": "a calculated one, made by putting other elements into a structure from the Materials Project or the Crystallography Open Database and relaxing it with the learned potential PET-OMat"}, "values": {"electron_mass_mₑ": 0.53, "electron_density_of_states_mass_mₑ": 0.66, "effective_density_of_conduction_states_at_300_K_per_cm3": 1.4e+19, "conduction_bottom_at": "X", "distance_to_the_next_conduction_band_of_its_spin_eV": 1.89, "distance_to_the_conduction_bottom_of_the_other_spin_eV": 0.15, "hole_mass_mₑ": "over 50", "hole_density_of_states_mass_mₑ": "over 50", "valence_top_at": "L", "distance_to_the_next_valence_band_of_its_spin_eV": 0.0, "distance_to_the_valence_top_of_the_other_spin_eV": 2.95}, "ground_state": {"method": "r²SCAN", "program": "dft", "energy_above_hull_meV_per_atom": 0, "magnetic_order": "ferromagnetic"}, "notes_on_the_results": {"notes": ["Spin–orbit coupling, which is left out, takes much of r²SCAN's gap, so the real masses may be far from these, and even several times lighter.", "The valence band comes within 0.02 eV of its top at X too.", "Holes, whose edge lies at L: 95 mₑ in all directions. Their band comes within 0.02 eV of that edge at X, where the gap counts as direct. Their density-of-states mass, that of one band with both spins which would hold as many carriers as all their valleys do, is 77 mₑ. At the edge's own wavevector, the next band of its spin lies 0.03 eV lower. Among the states within 0.1 eV of the edge, that vertical distance falls to zero. The other spin's edge lies about 2.95 eV lower.", "The gap of these bands, 0.15 eV, is well under HSE06's, 1.73, so their edges may be other states than the real ones, or have other shapes."]}, "run_times": {"this_property": ["r²SCAN single point with band energies, 4 runs (9 atoms, 8×8×8 k-mesh, spin-polarised): from 18 s (bands at 3 k-points) to 30 s (bands at 91 k-points) on 4 vCPUs (Intel Xeon), summing to 89 s.", "r²SCAN single point with band energies, 2 runs (9 atoms, 8×8×8 k-mesh, bands at 320 k-points, spin-polarised): 24 to 35 s each on 16 vCPUs.", "BoltzTraP2, band interpolation and Boltzmann transport (9 atoms, 9 bands, 134 irreducible k-points): 18 s on 4 vCPUs (AMD EPYC).", "Together these used 23 vCPU-minutes."]}}